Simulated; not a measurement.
{"reaction": "WO(OiPr)4 → W(O)H(OiPr)3 + Me2CO", "what": "β-Hydride elimination from OiPr in tetraisopropoxooxotungsten, in the gas", "ligands": {"OiPr": "isopropoxo"}, "about": "Each species is calculated as one uncharged molecule in vacuum, in its lowest form found, whatever its form in a real solid, liquid or vapour. Molecules are chosen to fill series, and some have never been made.", "series": ["β-Hydride elimination from X in W(O)X4, in the gas"], "method": {"program": "The DFT code, in Gaussian basis sets, with all electrons and scalar relativity (X2C).", "structures": "Shapes, conformers and spins were searched with the learned potential OrbMol-v2. The lowest few of each spin were then relaxed in PBE0-D3(BJ), which also gave the harmonic vibrations. That used x2c-TZVPPall on C and H, and the energies' basis on other atoms.", "energies": "Single points on those structures, each with a search for lower electronic states, in x2c-TZVPPall (quadruple zeta from K on) with added diffuse functions, and with no counterpoise correction. Open shells are unrestricted, and so is a singlet where that lowers it. Each species has the spin that is lowest in ωB97M-V, which is the main method. ωB97M(2) is a double hybrid.", "thermal_terms": "An ideal gas at 1 bar, of rigid rotors with PBE0-D3(BJ)'s unscaled harmonic vibrations. The entropy of modes under about 100 cm⁻¹ is damped by Grimme's formula. Only one conformer counts, so entropies and free energies of floppy molecules are rough. All the methods share these terms, and the spin–orbit shift.", "charges_and_bond_orders": "Intrinsic charges and spin populations come from the DFT code's own form of intrinsic atomic orbitals, and bond orders are Wiberg–Mayer indices in similar orbitals.", "spin_orbit_coupling": "Its shift is that of self-consistent two-component PBE0, in a triple-zeta basis with spin–orbit core potentials on heavy atoms. A light degenerate radical has its first-order lowering instead, and a free F, Cl or Br atom has its hydride's shift plus that lowering (an atom's from the DFT code's built-in PBE atom)."}, "check_against_measurements": "This kind of step is unchecked, as the check had no such case. On 16 measured enthalpies of reductive elimination (of H2, CH4, SiH4 or a halogen, mostly from groups 13 and 14), ωB97M-V is off by a mean of 11 kJ/mol (3.7%), and passes the marks that were set beforehand.", "check_of_the_search": "Of 139 random reactions that were searched again, with 2.5 times the effort and other random starts, 0 of 263 species and 2 of 32 saddles came out over 4 kJ/mol lower. The largest fall in a barrier was 41 kJ/mol (13%). The reaction enthalpies moved by a mean of 0.1 kJ/mol (0.04%). That leaves out 1 whose repeat hadn't ended.", "products_less_reactants": {"enthalpy_at_298_K_kJ_per_mol": {"ωB97M-V": 147.3, "PBE0-D3(BJ)": 149.5, "r²SCAN-D4": 153.4, "ωB97M(2)": 152.9}, "agreement": "The 4 values agree on its sign. They span 6 kJ/mol, or 4% of ωB97M-V's.", "its_parts_kJ_per_mol": {"ωB97M-V electronic energy": 163.2, "spin–orbit shift": -0.5, "PBE0-D3(BJ) zero-point energy": -17.3, "heating to 298 K": 1.9}, "PBE0-D3(BJ)_entropy_at_298_K_J_per_mol_K": 200, "ωB97M-V_Gibbs_energy_at_1_bar_kJ_per_mol": {"298 K": 88, "500 K": 46, "700 K": 5}, "D3(BJ)_dispersion's_part_of_PBE0's_value_kJ_per_mol": 22.8}, "barrier": {"path": "One step, in the reactant's spin, in which a hydrogen moves from the ligand's β carbon to the centre, through a four-membered ring. No other mechanism was searched, and one may be faster.", "search": "It's the lowest found in 48 tries with the learned potential OrbMol-v2, refined in PBE0-D3(BJ). Only the potential's own saddle, which lies close by, was followed downhill to both sides.", "check_against_measurements": "This reaction counts as unchecked, as the check had too few cases like it. A check on 9 measured activation energies (of β-hydride elimination from alkyls of B, Al and Ga, and of the decay of SiH4, Si2H6 and GeH4) missed its marks, as only 5 gave a saddle in PBE0. With ωB97M-V added for such saddles, 9 of the same cases give one, and ωB97M-V is off by a mean of 10 kJ/mol (6.3%), and most on Si2H6, whose saddle lies under its products. Its changes between like molecules are 83% off, and too few are clear for a verdict.", "from_the_separate_reactants_to_the_saddle_without_tunnelling": {"enthalpy_at_298_K_kJ_per_mol": {"ωB97M-V": 172.9, "PBE0-D3(BJ)": 180.3, "r²SCAN-D4": 168.8, "ωB97M(2)": 171.9}, "agreement": "The 4 values agree on its sign. They span 12 kJ/mol, or 7% of ωB97M-V's.", "its_parts_kJ_per_mol": {"ωB97M-V electronic energy": 187.4, "spin–orbit shift": 0.0, "PBE0-D3(BJ) zero-point energy": -13.6, "heating to 298 K": -0.9}, "PBE0-D3(BJ)_entropy_at_298_K_J_per_mol_K": -8, "ωB97M-V_Gibbs_energy_at_1_bar_kJ_per_mol": {"298 K": 175, "500 K": 175, "700 K": 175}, "D3(BJ)_dispersion's_part_of_PBE0's_value_kJ_per_mol": 1.5}, "saddle_in_PBE0-D3(BJ)": {"imaginary_wavenumber_cm⁻¹": 289, "breaking": [{"bond": "C–H", "length_Å": 1.93, "order": 0.14}, {"bond": "W–O", "length_Å": 2.244, "order": 0.3}], "forming": [{"bond": "W–H", "length_Å": 1.776, "order": 0.6}], "moving_hydrogen's_intrinsic_charge_e": -0.23, "centre's_intrinsic_charge_e": 1.8, "atoms_Å": "W 0.000 0.000 0.000; O 0.045 1.496 0.846; C 1.576 -3.633 -1.653; C 1.351 -2.831 -0.385; C 0.764 -3.689 0.721; O 0.505 -1.757 -0.664; H 2.271 -4.456 -1.477; H 1.978 -3.005 -2.450; H 0.627 -4.048 -2.002; H 2.318 -2.435 -0.035; H -0.203 -4.090 0.410; H 1.429 -4.524 0.954; H 0.609 -3.100 1.625; C 3.374 -0.125 -1.529; C 2.356 0.887 -1.115; C 2.825 2.086 -0.359; O 1.228 0.885 -1.656; H 4.064 -0.362 -0.722; H 2.889 -1.021 -1.905; H 3.955 0.327 -2.342; H 1.722 -0.085 0.428; H 3.239 2.778 -1.101; H 3.613 1.837 0.350; H 1.988 2.566 0.143; C -1.296 -1.244 3.691; C -1.565 -0.329 2.517; C -3.039 -0.198 2.199; O -0.900 -0.863 1.379; H -0.225 -1.325 3.878; H -1.692 -2.243 3.495; H -1.774 -0.853 4.591; H -1.142 0.664 2.707; H -3.468 -1.176 1.970; H -3.573 0.225 3.052; H -3.188 0.457 1.339; C -2.390 -1.193 -2.862; C -1.374 -0.081 -2.704; C -1.729 1.166 -3.483; O -1.296 0.249 -1.326; H -2.091 -2.062 -2.275; H -2.468 -1.489 -3.910; H -3.372 -0.861 -2.521; H -0.392 -0.443 -3.024; H -2.698 1.551 -3.159; H -1.783 0.945 -4.551; H -0.978 1.938 -3.323"}}, "repeat_with_ωB97M-V's_structures": {"barrier": {"enthalpy_at_298_K_kJ_per_mol": {"ωB97M-V": 175.0, "PBE0-D3(BJ)": 180.5, "r²SCAN-D4": 168.1, "ωB97M(2)": 172.9}, "change_from_the_first_kJ_per_mol": {"ωB97M-V electronic energy": 1.0, "zero-point energy": 1.8}}}, "rates": {"method": "Transition-state theory for this one path, with no tunnelling or recrossing. It's capped where the step or its reverse would outrun the collisions of hard spheres 5 Å across. It's the forward rate alone, in the high-pressure limit, so a small molecule at a reactor's pressure can be far slower, and a surface far faster. The rates aren't checked against measurements, and an error of 10 kJ/mol changes one 8-fold at 300 °C. The methods share their entropies, whose error can be tenfold too, and isn't in the spread.", "200 °C": {"log10_of_the_rate_per_s": {"ωB97M-V": -6.4, "PBE0-D3(BJ)": -7.2, "r²SCAN-D4": -5.9, "ωB97M(2)": -6.3}, "spread_across_methods_in_powers_of_ten": 1.3, "in_ωB97M-V": {"set_by": "the saddle", "ΔH_kJ_per_mol": 173, "log10_of_the_prefactor_of_exp(−ΔH/RT)_per_s": 12.7}}, "300 °C": {"log10_of_the_rate_per_s": {"ωB97M-V": -2.9, "PBE0-D3(BJ)": -3.6, "r²SCAN-D4": -2.5, "ωB97M(2)": -2.8}, "spread_across_methods_in_powers_of_ten": 1.0, "in_ωB97M-V": {"set_by": "the saddle", "ΔH_kJ_per_mol": 172, "log10_of_the_prefactor_of_exp(−ΔH/RT)_per_s": 12.8}}, "400 °C": {"log10_of_the_rate_per_s": {"ωB97M-V": -0.5, "PBE0-D3(BJ)": -1.0, "r²SCAN-D4": -0.1, "ωB97M(2)": -0.4}, "spread_across_methods_in_powers_of_ten": 0.9, "in_ωB97M-V": {"set_by": "the saddle", "ΔH_kJ_per_mol": 172, "log10_of_the_prefactor_of_exp(−ΔH/RT)_per_s": 12.9}}}, "species": [{"species": "WO(OiPr)4", "name": "tetraisopropoxooxotungsten", "formula": "C12H28O5W", "spin": "singlet", "starts_relaxed": {"by the learned potential": 48, "by DFT, until clearly higher": 2}, "in_PBE0-D3(BJ)": {"bonds_to_the_centre": [{"ligand": "O", "count": 1, "distances_Å": {"W–O": 1.695}, "bond_order": 1.79, "relaxed_force_constant_N_per_m": 895, "ligand's_intrinsic_charge_e": -0.6}, {"ligand": "OiPr", "count": 2, "distances_Å": {"W–O": 1.883}, "bond_order": 0.89, "relaxed_force_constant_N_per_m": 365, "ligand's_intrinsic_charge_e": -0.31}, {"ligand": "OiPr", "count": 2, "distances_Å": {"W–O": 1.897}, "bond_order": 0.83, "relaxed_force_constant_N_per_m": 348, "ligand's_intrinsic_charge_e": -0.37}], "angles_degrees": {"O–W–O": [83, 84, 85, 89, 103, 105, 106, 111, 143, 152]}, "centre's_charge_e": {"intrinsic": 1.99, "Bader": 3.08}, "dipole_moment_D": 2.52, "highest_filled_level_eV": -7.79, "orbital_gap_eV": 5.91, "zero_point_energy_kJ_per_mol": 1041.2, "entropy_at_298_K_J_per_mol_K": 706, "strongest_harmonic_infrared_bands_[cm⁻¹,km/mol]": [[616, 380], [1009, 382], [1021, 633], [1145, 384], [1194, 264]], "atoms_Å": "W 0.000 0.000 0.000; O -0.348 -1.510 -0.688; C -2.832 0.489 3.117; C -1.787 1.101 2.211; C -0.751 1.902 2.975; O -1.175 0.069 1.470; H -2.361 -0.171 3.849; H -3.546 -0.094 2.536; H -3.375 1.269 3.654; H -2.274 1.757 1.476; H -0.231 1.268 3.697; H -0.009 2.333 2.300; H -1.229 2.720 3.518; C 1.811 -2.542 1.930; C 1.539 -1.111 2.344; C 2.618 -0.547 3.241; O 1.447 -0.288 1.193; H 1.849 -3.192 2.807; H 2.768 -2.608 1.409; H 1.029 -2.909 1.263; H 0.572 -1.065 2.863; H 2.694 -1.129 4.162; H 2.396 0.489 3.503; H 3.584 -0.574 2.734; C -1.760 3.460 -1.622; C -1.077 2.142 -1.915; C -1.736 1.377 -3.043; O -1.093 1.357 -0.740; H -1.266 3.973 -0.796; H -1.729 4.110 -2.499; H -2.806 3.296 -1.352; H -0.025 2.321 -2.167; H -1.220 0.431 -3.217; H -2.778 1.161 -2.799; H -1.709 1.958 -3.967; C 2.611 -0.817 -2.401; C 2.644 0.349 -1.436; C 3.387 1.545 -1.990; O 1.324 0.757 -1.119; H 2.048 -1.653 -1.984; H 3.625 -1.157 -2.620; H 2.137 -0.519 -3.339; H 3.112 0.030 -0.496; H 3.374 2.368 -1.274; H 4.426 1.285 -2.201; H 2.922 1.884 -2.918"}}, {"species": "W(O)H(OiPr)3", "name": "hydridotriisopropoxooxotungsten", "formula": "C9H22O4W", "spin": "singlet", "starts_relaxed": {"by the learned potential": 48, "by DFT, until clearly higher": 2}, "in_PBE0-D3(BJ)": {"bonds_to_the_centre": [{"ligand": "O", "count": 1, "distances_Å": {"W–O": 1.692}, "bond_order": 1.82, "relaxed_force_constant_N_per_m": 907, "ligand's_intrinsic_charge_e": -0.58}, {"ligand": "H", "count": 1, "distances_Å": {"W–H": 1.722}, "bond_order": 0.75, "relaxed_force_constant_N_per_m": 212, "ligand's_intrinsic_charge_e": -0.26}, {"ligand": "OiPr", "count": 2, "distances_Å": {"W–O": 1.882}, "bond_order": 0.85, "relaxed_force_constant_N_per_m": 385, "ligand's_intrinsic_charge_e": -0.33}, {"ligand": "OiPr", "count": 1, "distances_Å": {"W–O": 1.857}, "bond_order": 0.94, "relaxed_force_constant_N_per_m": 406, "ligand's_intrinsic_charge_e": -0.29}], "angles_degrees": {"H–W–O": [77, 79, 103, 142], "O–W–O": [88, 96, 105, 114, 145]}, "centre's_charge_e": {"intrinsic": 1.79, "Bader": 2.86}, "dipole_moment_D": 3.5, "highest_filled_level_eV": -7.87, "orbital_gap_eV": 6.33, "zero_point_energy_kJ_per_mol": 804.3, "entropy_at_298_K_J_per_mol_K": 610, "strongest_harmonic_infrared_bands_[cm⁻¹,km/mol]": [[607, 214], [1021, 593], [1030, 201], [1155, 489], [1940, 156]], "atoms_Å": "W 0.000 0.000 0.000; O -0.570 0.574 -1.486; H -0.761 1.046 1.137; C 2.041 -3.715 0.023; C 1.210 -2.677 0.744; C 1.833 -2.239 2.055; O 1.039 -1.565 -0.115; H 2.138 -4.615 0.632; H 3.041 -3.325 -0.183; H 1.575 -3.984 -0.925; H 0.207 -3.078 0.940; H 1.196 -1.516 2.571; H 2.806 -1.776 1.878; H 1.971 -3.095 2.718; C -3.707 -0.511 0.341; C -2.630 -0.860 1.346; C -2.946 -2.114 2.133; O -1.404 -1.056 0.673; H -4.657 -0.330 0.847; H -3.841 -1.330 -0.368; H -3.433 0.384 -0.218; H -2.497 -0.020 2.038; H -3.873 -1.988 2.695; H -3.064 -2.964 1.458; H -2.143 -2.340 2.836; C 1.432 3.471 -0.061; C 1.698 2.407 0.981; C 3.133 2.396 1.461; O 1.404 1.133 0.440; H 0.395 3.430 -0.396; H 1.627 4.462 0.351; H 2.079 3.321 -0.928; H 1.027 2.559 1.835; H 3.287 1.607 2.198; H 3.385 3.353 1.921; H 3.811 2.226 0.623"}}, {"species": "Me2CO", "name": "acetone", "formula": "C3H6O", "smiles": "CC(C)=O", "spin": "singlet"}], "run_times": ["search over shapes, conformers and spins, with the learned potential OrbMol-v2, 3 runs (10 to 46 atoms): 17 to 926 s each on 4 vCPUs (AMD EPYC, Intel Xeon).", "PBE0-D3(BJ) relaxations and vibrations, in the DFT code (46 atoms): 1,294 s on 32 vCPUs (AMD EPYC).", "single points in four functionals, with PBE0's charges and bond orders, in the DFT code, 4 runs (46 atoms): 296 to 773 s each on 32 vCPUs (AMD EPYC, Intel Xeon).", "PBE0-D3(BJ) relaxations and vibrations, in the DFT code (36 atoms): 744 s on 16 vCPUs (AMD EPYC).", "single points in four functionals, with PBE0's charges and bond orders, in the DFT code (36 atoms): 325 s on 16 vCPUs (AMD EPYC).", "PBE0-D3(BJ) relaxations and vibrations, in the DFT code (10 atoms): 15 s on 4 vCPUs (AMD EPYC).", "single points in four functionals, with PBE0's charges and bond orders, in the DFT code (10 atoms): 29 s on 4 vCPUs (AMD EPYC).", "PBE0 single points without and with spin–orbit coupling, in the DFT code, 3 runs (36 to 46 atoms): 41 to 65 s each on 16 vCPUs (AMD EPYC).", "PBE0 single points without and with spin–orbit coupling, in the DFT code (10 atoms): 5 s on 4 vCPUs (AMD EPYC).", "search for the saddle point, with the learned potential OrbMol-v2 (46 atoms): 1,540 s on 4 vCPUs (Intel Xeon).", "PBE0-D3(BJ) saddle search and vibrations, in the DFT code (46 atoms): 446 s on 32 vCPUs (AMD EPYC).", "ωB97M-V saddle search, relaxations and vibrations, in the DFT code (46 atoms): 104 s on one H100."]}